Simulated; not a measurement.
{"formula": "C16H19CrS2", "space_group": "P-1", "property": "band gap", "method": {"name": "HSE06, without phonons or spin–orbit coupling", "program": "dft", "known_error": "In our tests on 44 magnetic insulators of 3d metals, HSE06 missed the measured gap, mostly an edge of absorption, by 0.7 eV on average, and was usually too wide."}, "notes": ["HSE06 can open a false gap in a magnetic chalcogenide, pnictide or intermetallic compound of V, Cr, Fe, Co or Ni that is really a metal, or make a real gap far too wide: in one of our tests three times the measured one.", "Excitations within a partly filled d shell can absorb light far below this gap.", "Coordinates of k are in the reciprocal axes of the conventional cell.", "The remaining notes are on the crystal's structure and ground state.", "r²SCAN+rVV10 can choose the wrong magnetic order, or give one to a crystal that really has none."], "values": {"band_gap_eV": 3.19, "gap_type": "indirect, but nearly direct", "valence_top_at": "Γ", "conduction_bottom_at": "zone-boundary point k = (0, 0, 0.5)", "least_direct_gap_eV": 3.21, "least_direct_gap_at": "zone-boundary point k = (0, 0, 0.5)"}, "structure": {"cell": {"a": 7.923, "b": 10.239, "c": 10.584, "alpha": 62.75, "beta": 70.75, "gamma": 81.31}, "sites": [["Cr", "2i", 0.0608, 0.0854, 0.0643], ["C", "2i", 0.0105, 0.7928, 0.798], ["C", "2i", 0.0678, 0.7058, 0.9273], ["C", "2i", 0.0852, 0.3326, 0.9459], ["C", "2i", 0.0835, 0.4342, 0.7911], ["C", "2i", 0.0866, 0.2168, 0.6481], ["C", "2i", 0.106, 0.3369, 0.5086], ["C", "2i", 0.1248, 0.8604, 0.6402], ["C", "2i", 0.1804, 0.1977, 0.1542], ["C", "2i", 0.2391, 0.2716, 0.9961], ["C", "2i", 0.2403, 0.1606, 0.6946], ["C", "2i", 0.2527, 0.6566, 0.9338], ["C", "2i", 0.2722, 0.3999, 0.4185], ["C", "2i", 0.2959, 0.1279, 0.254], ["C", "2i", 0.4081, 0.2215, 0.6015], ["C", "2i", 0.4243, 0.3418, 0.464], ["C", "2i", 0.4281, 0.2925, 0.9], ["H", "2i", -0.0124, 0.3824, 0.4735], ["H", "2i", 0.0284, 0.5895, 0.2336], ["H", "2i", 0.0679, 0.5474, 0.7782], ["H", "2i", 0.0853, 0.9742, 0.583], ["H", "2i", 0.1118, 0.8022, 0.579], ["H", "2i", 0.206, 0.4275, 0.7083], ["H", "2i", 0.2404, 0.0234, 0.3452], ["H", "2i", 0.2658, 0.8603, 0.6319], ["H", "2i", 0.2628, 0.5376, 0.9706], ["H", "2i", 0.2855, 0.68, 0.0138], ["H", "2i", 0.2825, 0.4951, 0.3126], ["H", "2i", 0.3062, 0.1996, 0.3026], ["H", "2i", 0.3527, 0.7098, 0.8263], ["H", "2i", 0.4306, 0.1076, 0.1943], ["H", "2i", 0.4395, 0.308, 0.7886], ["H", "2i", 0.4453, 0.61, 0.6064], ["H", "2i", 0.4844, 0.3904, 0.8881], ["H", "2i", 0.5121, 0.1994, 0.9467], ["H", "2i", 0.4746, 0.8242, 0.3614], ["S", "2i", 0.1268, 0.8537, 0.2372], ["S", "2i", 0.2222, 0.0131, 0.8733]], "relaxed_in": "r²SCAN+rVV10", "starting_structure": "a measured one from the Crystallography Open Database"}, "ground_state": {"method": "r²SCAN+rVV10", "program": "dft", "energy_above_hull_meV_per_atom": 120, "band_gap_eV": 2.19, "magnetic_order": "antiferromagnetic"}, "run_times": {"this_property": ["HSE06 single point with band energies (76 atoms, 12 k-points, bands at 7 k-points, spin-polarised): 4.2 min on 32 vCPUs (Intel Xeon)."]}}